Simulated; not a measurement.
{"formula": "Na2SrI2Br2", "space_group": "C2/m", "property": "effective masses", "method": {"name": "r²SCAN+rVV10 without spin–orbit coupling or phonons, as the bare bands' conductivity masses, averaged over each edge's carriers at 300 K", "program": "The DFT code and BoltzTraP2 26.3.1", "known_error": "In our tests against HSE06 with spin–orbit coupling, r²SCAN's mean masses were 8% off for the electrons of 12 semiconductors and 13% off for the holes of nine, which were mostly too light."}, "notes": ["A carrier's mass is the harmonic mean over directions.", "The distance to the next band is the least at one k-point, among the states within 0.1 eV of the edge.", "Spin–orbit coupling on its heavy atoms can change the masses markedly.", "Coordinates of k are in the reciprocal axes of the conventional cell.", "The remaining notes are on the crystal's structure and ground state.", "The gap of a halide in r²SCAN+rVV10 is typically 25 to 35% too narrow, by our tests.", "With spin–orbit coupling a gap in r²SCAN+rVV10 is usually too narrow, so it needn't be nearer the real one than the gap without."], "caution": "The crystal's structure or ground state is in some doubt; see the notes after the results.", "values": {"electron_mass_mₑ": 0.33, "electron_masses_by_direction_mₑ": {"along b": 0.32, "at 7° from a": 0.34, "at 7° from the normal to the ab plane": 0.35}, "electron_density_of_states_mass_mₑ": 0.33, "effective_density_of_conduction_states_at_300_K_per_cm3": 4.7e+18, "conduction_bottom_at": "Γ", "distance_to_the_next_conduction_band_eV": 0.4, "hole_mass_mₑ": 1.4, "hole_masses_by_direction_mₑ": {"along a": 0.56, "along b": 3.8, "normal to the ab plane": 13}, "hole_density_of_states_mass_mₑ": 4.0, "effective_density_of_valence_states_at_300_K_per_cm3": 2e+20, "valence_top_at": "near k = (0.01, 0.13, 0)", "distance_to_the_next_valence_band_eV": 0.07}, "structure": {"cell": {"a": 15.817, "b": 4.437, "c": 7.489, "beta": 112.27}, "sites": [["Na", "4i", 0.2699, 0, 0.277], ["Sr", "2a", 0, 0, 0], ["I", "4i", 0.1191, 0, 0.4555], ["Br", "4i", 0.3641, 0, 0.005]], "relaxed_in": "r²SCAN+rVV10", "starting_structure": "a calculated one from the Alexandria database"}, "ground_state": {"method": "r²SCAN+rVV10", "program": "dft", "energy_above_hull_meV_per_atom": 75, "magnetic_order": "none"}, "notes_on_the_results": {"notes": ["The remaining notes are on the crystal's structure and ground state.", "The crystal's relaxation moved far from the starting structure.", "The crystal's relaxation began in space group P-1 with 7 atoms in the primitive cell, and ended within 0.03 Å of the higher symmetry of space group C2/m."]}, "run_times": {"this_property": ["r²SCAN+rVV10 single point with band energies, 5 runs (7 atoms, 45 k-points): from 8 s (bands at 121 k-points) to 23 s (bands at 320 k-points) on 16 vCPUs (Intel Xeon), summing to 65 s.", "r²SCAN+rVV10 single point with band energies (7 atoms, 45 k-points, bands at 1 k-point): 10 s on 4 vCPUs (Intel Xeon).", "BoltzTraP2, band interpolation and Boltzmann transport (7 atoms, 5 bands, 629 irreducible k-points): 8 s on 4 vCPUs (AMD EPYC).", "Together these used 19 vCPU-minutes."]}}